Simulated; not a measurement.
{"formula": "Zr3Ni6Ga2", "space_group": "Im-3m", "property": "optical response and colour of a metal", "method": {"name": "r²SCAN", "program": "dft", "known_error": "In our tests on 21 metals, its reflectance near 633 nm missed the measured one by 4 percentage points in the median, but by 19 to 28 in copper, TiN and AuAl₂, and in an earlier test by 38 in VN."}, "notes": ["The spectrum is that of independent particles, without local fields or spin–orbit coupling. The free electrons' damping isn't calculated, but taken as 0.1 eV. The transitions between bands are smeared by 0.1 eV, and their lifetimes, which would smooth peaks and dips, are left out.", "A reflectance is a flat surface's at normal incidence, and the colour is that of its mirror reflection in daylight. They and ε are means over polarisations. The film is free-standing and has that mean ε, and the sunlight is AM1.5G. The sphere is far smaller than the wavelength, and a value for a range is a mean over photon energy.", "The lowest plasmon is taken as the first energy at which ε₁ rises through zero with an ε₂ under 2, or under 5 if that zero is sharp. The strongest peak of energy loss can lie far higher. Over 8 eV ε₁ often grazes zero, so the plasmon can be many eV wide, and another zero could have counted. Its energy hasn't been tested against measurement."], "values": {"unscreened_plasma_energy_of_free_electrons_eV": 2.46, "lowest_plasmon_eV": 15.79, "interband_onset_eV": null, "reflectance_percent": {"450 nm": 57, "550 nm": 62, "633 nm": 67, "650 nm": 67}, "permittivity_at_633_nm": {"ε1": -10, "ε2": 31}, "interband_ε2": {"0.5 eV": 100, "0.75 eV": 61, "1 eV": 41, "1.25 eV": 25, "1.5 eV": 30, "2 eV": 29, "3 eV": 12, "5 eV": 7.7}, "plasmonic_quality_−ε1/ε2_at_633_nm": 0.34, "colour_CIELAB": {"L*": 83, "a*": 2, "b*": 6, "C*": 6}, "sunlight_absorbed_by_an_opaque_piece_percent": 38, "daylight_through_a_10_nm_film_percent": 19, "absorption_of_a_small_sphere_in_water_um2_per_um3": {"400 to 700 nm": 15, "700 to 1350 nm": 4.1}, "mean_interband_ε2_from_800_to_2500_nm": 46}, "structure": {"cell": {"a": 8.53}, "sites": [["Zr", "12e", 0.28, 0, 0], ["Ni", "24h", 0, 0.3429, 0.3429], ["Ga", "8c", 0.25, 0.25, 0.25]], "relaxed_in": "r²SCAN", "starting_structure": "a calculated one from the Alexandria database"}, "ground_state": {"method": "r²SCAN", "program": "dft", "energy_above_hull_meV_per_atom": 25, "magnetic_order": "none"}, "notes_on_the_results": {"notes": ["The mean ε₁ first rises through zero at 1.26 eV, but with an ε₂ of 25 that is too damped to count as a plasmon. The lowest zero that is sharp, or has little loss, is the plasmon at 15.79 eV.", "Up to 8 eV, the mean ε₂ of the transitions between bands has a local peak of 42 at 1.8 eV. It is already over 1 at 0.3 eV, the lowest energy that is looked at, so no onset is given. A clear window, in which it stays under 1 just above the plasmon, is looked for only where the plasmon lies under 5 eV.", "The absorption of a small sphere of it in water has no strong, clear peak between 0.5 and 5 eV, but rises to 65 μm² per μm³ by 5 eV. The sphere's plasmon needs ε₁ near −3.5 and a small ε₂."]}, "run_times": {"this_property": ["r²SCAN single point with independent-particle optics (22 atoms, 6×6×6 k-mesh, 357 bands, k·p interpolation between the k-points): 4.1 min on 4 vCPUs (Intel Xeon)."]}}